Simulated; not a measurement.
{"material": "amorphous SiO₂/largely crystalline HfO₂ with an oxide layer of 75% Ta and 25% Y", "family": "dipole layers between amorphous silica and largely crystalline hafnia", "design": {"dopant": "Ta", "codopant": "Y", "share": 25}, "added_cations_1e14_per_cm2": {"Ta": 5.44, "Y": 1.81}, "method": "Learned potentials made this structure. NEP89 quenched the two films, and PET-MAD relaxed them, and then, with every mass set to 25 u, melted the middle of the stack at 5000 K, held it at 3200 K for 4.5 ps, cooled it to 1400 K in 9 ps and then to 100 K, and relaxed it. r²SCAN at 500 eV (PAW, Γ point, dipole correction) then relaxed it for up to 12 steps, towards 0.12 eV/Å. Atoms tagged 0 stayed where the potentials put them, and those tagged 2 moved as one body. The undoped stacks' and crystalline oxides' values were calculated beforehand in the DFT code, with the same PAW files. A threshold shift is the vacuum step of a blank, which is the same stack with a layer of HfO₂, less this stack's.", "check_against_measurements": "This method missed its check: for six elements, differences between mean shifts were 0.32 V off, where 0.25 was allowed and predicting no change gives 0.44. That supports a large change's direction, and not its size. The other quantities are unchecked. Measured with Y alone, in other stacks: −0.14 V for 0.1 nm of its oxide, and −0.22 V for 0.7 nm (Zheng et al., IEEE Transactions on Electron Devices, 2022).", "limits": "There is no silicon channel, gate metal or fixed charge, and the layer was put at the interface by hand. The potentials have no explicit long-range electrostatics. PET-MAD's energies favour large dipoles more than r²SCAN's do, so it probably exaggerates differences between layers. The slab's free faces can set its gap. The melt's height is fixed by an assumed volume for each oxide, which the added thickness mostly repeats.", "note": "This is one small glass. Its step scatters from glass to glass by 0.6 to 1.2 V, depending on the layer, so only the mean of many is a prediction. A state's shares are as the DFT code divides it among the atoms, and another division would give other shares.", "zero_of_the_shifts": "The blank only adds HfO₂ to HfO₂, which should shift nothing, yet its vacuum step lies 0.26 ± 0.05 V from that of the stack with no layer, for an unknown cause. So the zero of these shifts is unsure by about that much, and those from the blank were mostly more negative than the measured ones. This layer's mean shift is negative from the blank and positive from the stack with no layer, so the calculation doesn't show which way it moves a threshold.", "threshold_shift_of_all_cells_V": {"mean": -0.207, "standard_error": 0.069, "cells": 126, "mean_from_the_stack_with_no_layer": 0.056}, "r2SCAN": {"vacuum_step_hafnia_less_silica_eV": -1.393, "slab_gap_eV": 3.486, "highest_filled_state_shares": {"O": 0.95, "Si": 0.04, "Hf": 0.0, "Ta": 0.0, "Y": 0.01}, "lowest_empty_state_shares": {"O": 0.41, "Si": 0.0, "Hf": 0.17, "Ta": 0.41, "Y": 0.0}, "threshold_shift_V": -0.2, "largest_force_left_eV_per_angstrom": 0.072, "dopants": {"Ta": {"effective_coordination_number": 5.07, "oxygen_bond_angstrom": 1.94, "share_of_its_oxygens_on_Si": 0.22, "share_of_its_oxygens_on_Hf": 0.67}, "Y": {"effective_coordination_number": 5.12, "oxygen_bond_angstrom": 2.226, "share_of_its_oxygens_on_Si": 0.27, "share_of_its_oxygens_on_Hf": 0.64}}, "Si_O_Si_bridges": 44, "oxygens_on_one_Si": 8, "O_O_bonds": 0}, "structure_from_the_learned_potentials": {"cell_angstrom": [10.5, 10.5, 30.0], "elements": "O O O Si O O Si O O Si Si Si O O Si Si O Si O Si O Si Si Si O O Si O Si O O O Si Si O O Si O O Si O O Si O O O O O O O O O O Si O Si Si O O Si O O O O O O O O Si O O O O O O O Hf Hf Hf Hf Hf Hf O Hf O Hf O O O O Hf O Hf O O O Hf O O Hf O O O O O O Hf Hf O O O O Hf Hf O O O O O O O O O O Hf O O O O O Hf Hf Hf Hf O Hf O Hf O O O O O Hf O Ta O O Ta Ta O Y O O O O O Ta O O O Ta Y O Ta O O O O O", "tags": "10010000100000111011110111110010001010000100001011110011000110000111010121122221211111121222112222112211111121212121211121222121221122221212122111111111111111111111111111", "positions_angstrom": [[2.689, 9.118, 14.556], [1.394, 6.51, 7.63], [8.62, 4.161, 5.372], [10.319, 7.083, 11.42], [8.257, 10.079, 8.912], [5.277, 7.773, 5.844], [3.845, 8.242, 6.412], [9.301, 0.424, 6.81], [4.998, 8.5, 10.201], [4.896, 7.31, 9.122], [1.675, 0.043, 8.998], [8.517, 4.153, 8.5], [9.757, 8.275, 7.544], [2.667, 0.768, 7.961], [8.007, 0.34, 10.364], [7.575, 3.275, 10.834], [7.326, 3.89, 12.3], [6.628, 7.547, 6.698], [4.386, 5.995, 9.899], [3.346, 1.02, 11.212], [4.053, 1.935, 10.096], [6.758, 5.204, 13.113], [4.367, 3.67, 6.415], [5.531, 9.584, 11.24], [8.704, 9.996, 11.528], [10.484, 5.581, 12.034], [0.228, 5.066, 13.583], [0.868, 8.061, 12.236], [2.022, 5.938, 6.247], [6.277, 7.185, 8.265], [7.524, 6.479, 13.644], [3.202, 4.806, 6.28], [3.911, 0.792, 6.95], [8.727, 9.536, 7.461], [6.328, 2.923, 9.853], [3.847, 7.892, 8.016], [8.088, 8.814, 12.462], [3.892, 2.138, 5.992], [4.679, 3.568, 8.004], [0.535, 7.675, 8.35], [0.061, 2.708, 6.541], [1.265, 3.813, 13.465], [7.195, 4.681, 6.042], [7.486, 8.92, 6.63], [1.434, 8.998, 8.594], [0.747, 5.16, 5.53], [8.324, 9.309, 13.983], [3.81, 9.864, 6.169], [0.083, 7.112, 9.816], [6.39, 0.216, 10.483], [6.45, 8.839, 12.336], [2.718, 1.933, 12.373], [7.202, 4.192, 7.58], [10.064, 4.243, 6.192], [8.816, 7.556, 11.764], [4.088, 5.792, 11.494], [5.148, 2.332, 8.933], [7.341, 6.294, 5.981], [0.371, 0.977, 8.796], [2.724, 3.454, 12.925], [2.192, 0.132, 10.512], [2.702, 7.331, 5.658], [9.688, 4.899, 7.643], [8.979, 2.593, 8.617], [5.714, 4.137, 5.564], [3.328, 7.114, 12.047], [3.182, 4.477, 11.748], [8.307, 4.529, 10.042], [9.943, 1.676, 7.665], [3.657, 6.525, 14.574], [5.21, 1.019, 7.946], [4.331, 10.427, 11.969], [9.952, 0.755, 24.628], [6.69, 7.175, 19.572], [9.974, 9.626, 20.775], [1.203, 3.148, 22.612], [2.955, 4.565, 23.093], [1.202, 1.903, 24.2], [8.208, 7.147, 24.203], [1.447, 9.266, 16.733], [6.454, 4.566, 23.092], [6.646, 1.544, 17.461], [3.057, 9.499, 20.906], [8.147, 8.336, 20.524], [8.089, 9.55, 18.959], [4.704, 8.111, 20.5], [5.241, 1.8, 15.749], [8.214, 8.397, 22.62], [3.862, 4.738, 16.644], [1.204, 5.676, 22.813], [9.955, 9.812, 23.106], [1.206, 8.397, 22.62], [1.192, 2.732, 20.519], [1.678, 9.152, 18.806], [9.958, 8.444, 24.582], [2.954, 8.446, 24.576], [8.204, 1.9, 24.198], [2.952, 3.198, 24.568], [9.504, 4.727, 14.506], [6.255, 5.186, 18.716], [9.953, 3.196, 24.573], [4.703, 0.427, 22.809], [8.149, 4.373, 19.095], [1.23, 4.053, 19.007], [6.386, 9.244, 21.098], [2.865, 4.184, 21.045], [6.375, 8.388, 17.697], [2.905, 5.375, 19.45], [4.706, 5.68, 22.805], [6.362, 6.315, 17.027], [6.451, 3.197, 24.564], [8.333, 1.743, 18.755], [2.952, 9.814, 23.102], [3.203, 0.193, 19.114], [2.959, 6.003, 24.621], [6.696, 1.881, 20.771], [8.206, 0.424, 22.814], [9.767, 7.081, 20.37], [6.486, 4.369, 20.929], [3.048, 1.704, 20.531], [2.953, 0.757, 24.624], [2.226, 7.404, 16.732], [1.202, 0.425, 22.815], [4.701, 3.154, 22.609], [6.453, 9.815, 23.101], [2.918, 0.094, 16.968], [6.455, 6.004, 24.62], [4.715, 9.232, 18.891], [8.21, 3.148, 22.612], [8.206, 5.677, 22.809], [10.089, 5.451, 19.121], [4.846, 2.701, 20.52], [4.702, 1.903, 24.194], [4.707, 7.15, 24.199], [9.954, 6.002, 24.625], [9.955, 4.563, 23.097], [4.373, 6.603, 18.617], [1.206, 7.148, 24.204], [4.597, 4.131, 19.156], [6.456, 8.446, 24.573], [3.016, 6.921, 20.836], [4.705, 8.402, 22.617], [6.451, 0.757, 24.622], [1.279, 8.064, 20.43], [8.356, 1.853, 10.893], [8.162, 3.03, 20.525], [1.311, 6.56, 19.078], [0.164, 9.399, 15.206], [2.232, 7.608, 13.52], [5.024, 3.655, 15.594], [9.908, 4.25, 20.97], [8.229, 6.008, 15.681], [8.181, 1.011, 16.073], [6.321, 3.592, 17.2], [10.142, 10.176, 17.469], [9.746, 1.799, 20.734], [4.959, 1.43, 18.791], [9.686, 0.387, 19.226], [3.8, 3.469, 14.151], [6.353, 4.514, 14.597], [1.06, 6.342, 14.264], [8.902, 9.828, 15.716], [4.437, 10.249, 15.425], [6.122, 10.218, 16.891], [3.878, 6.687, 16.393], [4.936, 8.25, 16.212], [1.023, 1.107, 19.178], [8.062, 8.323, 16.492], [5.473, 5.631, 12.254], [9.485, 6.003, 17.419]]}, "structure_after_r2SCAN": {"cell_angstrom": [10.5, 10.5, 30.0], "elements": "O O O Si O O Si O O Si Si Si O O Si Si O Si O Si O Si Si Si O O Si O Si O O O Si Si O O Si O O Si O O Si O O O O O O O O O O Si O Si Si O O Si O O O O O O O O Si O O O O O O O Hf Hf Hf Hf Hf Hf O Hf O Hf O O O O Hf O Hf O O O Hf O O Hf O O O O O O Hf Hf O O O O Hf Hf O O O O O O O O O O Hf O O O O O Hf Hf Hf Hf O Hf O Hf O O O O O Hf O Ta O O Ta Ta O Y O O O O O Ta O O O Ta Y O Ta O O O O O", "tags": "10010000100000111011110111110010001010000100001011110011000110000111010121122221211111121222112222112211111121212121211121222121221122221212122111111111111111111111111111", "positions_angstrom": [[2.724, 8.813, 14.608], [1.394, 6.51, 7.63], [8.62, 4.161, 5.372], [10.343, 6.949, 11.403], [8.257, 10.079, 8.912], [5.277, 7.773, 5.844], [3.845, 8.242, 6.412], [9.301, 0.424, 6.81], [4.977, 8.492, 10.201], [4.896, 7.31, 9.122], [1.675, 0.043, 8.998], [8.517, 4.153, 8.5], [9.757, 8.275, 7.544], [2.667, 0.768, 7.961], [8.038, 0.265, 10.386], [7.626, 3.182, 10.806], [7.358, 3.719, 12.289], [6.628, 7.547, 6.698], [4.425, 5.971, 9.89], [3.373, 0.946, 11.192], [4.084, 1.9, 10.109], [6.77, 5.0, 13.118], [4.367, 3.67, 6.415], [5.551, 9.528, 11.262], [8.732, 9.859, 11.508], [10.534, 5.432, 11.989], [0.248, 4.893, 13.54], [0.904, 7.894, 12.226], [2.022, 5.938, 6.247], [6.277, 7.185, 8.265], [7.531, 6.253, 13.694], [3.202, 4.806, 6.28], [3.911, 0.792, 6.95], [8.727, 9.536, 7.461], [6.376, 2.853, 9.821], [3.847, 7.892, 8.016], [8.109, 8.671, 12.431], [3.892, 2.138, 5.992], [4.679, 3.568, 8.004], [0.535, 7.675, 8.35], [0.061, 2.708, 6.541], [1.392, 3.74, 13.499], [7.195, 4.681, 6.042], [7.486, 8.92, 6.63], [1.434, 8.998, 8.594], [0.747, 5.16, 5.53], [8.35, 9.1, 13.964], [3.81, 9.864, 6.169], [0.085, 7.063, 9.799], [6.426, 0.163, 10.539], [6.469, 8.717, 12.314], [2.653, 1.836, 12.305], [7.202, 4.192, 7.58], [10.064, 4.243, 6.192], [8.83, 7.394, 11.766], [4.138, 5.684, 11.473], [5.148, 2.332, 8.933], [7.341, 6.294, 5.981], [0.371, 0.977, 8.796], [2.796, 3.332, 12.874], [2.228, 0.06, 10.492], [2.702, 7.331, 5.658], [9.688, 4.899, 7.643], [8.979, 2.593, 8.617], [5.714, 4.137, 5.564], [3.389, 6.984, 12.084], [3.228, 4.366, 11.697], [8.316, 4.488, 10.054], [9.943, 1.676, 7.665], [3.575, 6.156, 14.568], [5.21, 1.019, 7.946], [4.353, 10.374, 11.978], [9.959, 0.015, 24.642], [6.714, 6.544, 19.554], [9.987, 8.938, 20.794], [1.21, 2.408, 22.626], [2.962, 3.826, 23.107], [1.209, 1.163, 24.213], [8.215, 6.408, 24.217], [1.456, 8.805, 16.77], [6.462, 3.827, 23.106], [6.704, 1.09, 17.429], [3.083, 8.815, 20.908], [8.158, 7.647, 20.542], [8.105, 8.884, 18.978], [4.704, 7.458, 20.477], [5.276, 1.369, 15.698], [8.221, 7.657, 22.634], [3.932, 4.27, 16.579], [1.211, 4.936, 22.826], [9.962, 9.072, 23.12], [1.213, 7.658, 22.633], [1.193, 2.088, 20.519], [1.693, 8.559, 18.83], [9.965, 7.704, 24.596], [2.961, 7.706, 24.59], [8.211, 1.161, 24.212], [2.959, 2.458, 24.582], [9.519, 4.426, 14.395], [6.3, 4.631, 18.654], [9.96, 2.457, 24.587], [4.71, -0.312, 22.823], [8.126, 3.712, 19.158], [1.24, 3.412, 19.008], [6.396, 8.541, 21.11], [2.888, 3.507, 21.029], [6.469, 7.905, 17.701], [2.91, 4.75, 19.449], [4.713, 4.94, 22.818], [6.347, 5.864, 17.026], [6.458, 2.457, 24.577], [8.307, 1.093, 18.814], [2.959, 9.074, 23.116], [3.264, -0.427, 19.144], [2.966, 5.263, 24.635], [6.662, 1.208, 20.814], [8.213, -0.316, 22.827], [9.773, 6.394, 20.412], [6.483, 3.678, 20.972], [3.073, 1.054, 20.531], [2.96, 0.018, 24.638], [2.241, 6.953, 16.754], [1.208, -0.314, 22.828], [4.708, 2.414, 22.623], [6.46, 9.075, 23.115], [2.952, -0.408, 17.048], [6.462, 5.264, 24.634], [4.796, 8.673, 18.913], [8.216, 2.408, 22.625], [8.213, 4.937, 22.823], [10.083, 4.79, 19.152], [4.851, 2.11, 20.502], [4.709, 1.164, 24.207], [4.714, 6.41, 24.213], [9.961, 5.262, 24.639], [9.962, 3.823, 23.111], [4.326, 6.051, 18.624], [1.212, 6.409, 24.218], [4.652, 3.585, 19.147], [6.464, 7.706, 24.587], [3.01, 6.252, 20.848], [4.712, 7.662, 22.631], [6.458, 0.017, 24.636], [1.29, 7.406, 20.422], [8.424, 1.77, 10.877], [8.131, 2.34, 20.556], [1.298, 5.926, 19.063], [0.197, 9.021, 15.213], [2.223, 7.371, 13.533], [5.102, 3.238, 15.52], [9.936, 3.552, 20.974], [8.253, 5.593, 15.677], [8.275, 0.63, 16.123], [6.42, 3.142, 17.116], [10.122, 9.603, 17.509], [9.728, 1.107, 20.794], [5.009, 0.903, 18.763], [9.684, -0.255, 19.297], [3.943, 3.198, 14.027], [6.392, 4.227, 14.577], [0.953, 6.202, 14.284], [8.936, 9.423, 15.729], [4.488, 9.821, 15.492], [6.236, 9.746, 16.875], [3.892, 6.241, 16.386], [4.947, 7.804, 16.252], [0.998, 0.494, 19.206], [8.106, 7.852, 16.411], [5.515, 5.457, 12.232], [9.329, 5.411, 17.531]]}, "run_times": ["melt and quench of 2 cells with the learned potential PET-MAD, 64 runs (170 atoms): 2,291 to 6,774 s each on 4 vCPUs (AMD EPYC, Intel Xeon).", "r²SCAN relaxation, 128 runs (170 atoms): 118 to 1,296 s each on 16 vCPUs (AMD EPYC, Intel Xeon).", "HSE06 single point, 4 runs (170 atoms): 442 to 1,157 s each on 16 vCPUs (AMD EPYC)."]}